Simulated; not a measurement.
{"material": "amorphous Zn₄₂Ge₃₀Si₂₀In₈ oxide", "nominal_atomic_percent": {"Ge": 11.81, "In": 3.15, "O": 60.63, "Si": 7.87, "Zn": 16.54}, "how_its_cells_were_made": "The learned potential PET-MAD-S 1.6 cooled 6 melts of about 102 atoms (starting temperature 3200 to 3900 K) at 71 to 87 K/ps, with its pressure corrected to DFT's, to 45% of their starting temperature, and then to 300 K in a few ps. VASP, in r²SCAN+rVV10 without spin, then relaxed each glass's atoms and volume at 0 K. Springs kept the hot anions from pairing. So fast a quench leaves more disorder than a real glass has, and the composition may really crystallise or unmix.", "cell": "Number 3 of 6. One cell's values scatter about the glass's.", "atoms_in_the_cell": {"Ge": 12, "In": 4, "O": 62, "Si": 8, "Zn": 16}, "structure": {"method": "A learned potential's quench, last relaxed in r²SCAN+rVV10 by our DFT code.", "cubic_cell_side_angstrom": 10.906, "positions_angstrom": {"Ge": [[7.6, 8.66, 4.15], [1.73, 5.48, 3.19], [8.3, 1.94, 2.9], [1.36, 9.78, 3.25], [3.67, 5.08, 5.21], [10.79, 8.12, 9.21], [3.78, 3.72, 0.08], [2.15, 6.2, 0.01], [8.14, 9.66, 10.12], [9.45, 2.12, 10.29], [2.87, 9.02, 9.47], [2.93, 4.16, 8.29]], "In": [[10.37, 7.42, 2.21], [5.57, 3.17, 2.99], [4.29, 8.07, 3.89], [6.83, 5.61, 4.96]], "O": [[2.99, 7.7, 10.6], [10.13, 3.88, 10.28], [1.29, 6.39, 1.53], [4.18, 6.62, 6.05], [9.99, 0.27, 6.6], [2.4, 8.44, 3.31], [9.4, 1.87, 8.55], [1.2, 9.28, 8.93], [7.42, 1.05, 6.92], [8.17, 6.69, 6.36], [9.62, 8.6, 10.45], [8.97, 3.4, 2.17], [0.6, 10.07, 4.8], [8.13, 5.68, 8.8], [7.24, 2.48, 4.17], [1.6, 3.92, 2.38], [6.75, 9.37, 0.24], [6.3, 7.46, 4.33], [5.23, 8.01, 1.93], [0.13, 9.36, 1.99], [5.58, 6.45, 8.29], [4.27, 3.64, 9.28], [3.78, 8.45, 8.03], [3.8, 5.39, 0.75], [10.77, 1.65, 0.46], [2.83, 2.28, 0.32], [10.21, 8.12, 7.54], [8.71, 5.14, 4.17], [1.33, 3.63, 7.83], [3.78, 3.78, 6.69], [5.94, 1.1, 10.15], [6.94, 1.6, 1.77], [3.43, 10.45, 10.21], [7.12, 9.68, 2.82], [3.35, 1.41, 7.81], [5.21, 4.37, 4.71], [2.97, 5.94, 8.23], [5.42, 3.29, 0.75], [8.75, 0.3, 10.86], [3.88, 2.12, 3.01], [9.14, 7.91, 3.91], [4.69, 9.9, 4.84], [7.37, 8.18, 9.01], [2.0, 4.53, 10.24], [0.38, 6.42, 3.85], [9.35, 0.61, 3.1], [5.11, 1.63, 5.77], [9.07, 5.9, 1.53], [2.44, 1.85, 5.41], [4.83, 10.58, 1.87], [3.47, 6.0, 3.56], [6.75, 6.09, 10.76], [8.49, 10.22, 8.45], [6.75, 4.97, 2.51], [1.98, 4.69, 4.98], [2.0, 0.39, 2.64], [0.53, 6.57, 9.75], [7.83, 2.94, 10.6], [7.59, 9.51, 5.68], [0.03, 2.61, 4.48], [10.04, 5.04, 7.03], [7.35, 4.33, 6.65]], "Si": [[6.53, 2.13, 0.27], [4.14, 6.9, 7.68], [8.81, 0.68, 7.62], [3.67, 2.05, 6.39], [6.85, 6.68, 9.28], [8.48, 5.33, 7.24], [8.41, 4.87, 2.61], [5.96, 9.45, 1.66]], "Zn": [[0.9, 3.23, 6.0], [1.86, 2.31, 3.54], [6.09, 10.77, 5.88], [4.31, 1.06, 9.3], [0.08, 4.77, 8.79], [3.29, 0.56, 1.09], [0.94, 3.23, 0.67], [4.19, 0.41, 3.73], [10.14, 0.03, 1.35], [5.52, 6.21, 1.33], [10.45, 0.85, 4.79], [9.96, 6.29, 5.19], [8.21, 8.53, 7.23], [0.12, 9.53, 6.53], [6.78, 2.63, 6.1], [8.5, 4.91, 10.75]]}}, "density": {"method": "The volume that VASP's r²SCAN+rVV10 gave after the learned potential's quench.", "known_error": "It was 4% from the measured density (root mean square) in 45 oxide glasses and dense films.", "g_per_cm3": 4.6}, "thermal_conductivity": {"method": "Calculated by the harmonic theory of Allen and Feldman, in r²SCAN+rVV10 without spin, by our plane-wave PAW DFT code. That relaxed the cell's atoms again at its volume, to 0.003 eV/Å, and found its force constants by perturbation theory, at 500 eV and Γ. They were interpolated to 4×4×4 wavevectors, with the long-ranged forces of the Born charges. A mode's diffusivity sums its couplings to the others by the heat flux, and we gave that sum's delta function a Gaussian's standard deviation of 1.1 meV, which is four spacings of the lower half of the modes. The modes have Bose–Einstein statistics, and the structure is frozen at every temperature. Anharmonicity, the long free paths of sound waves, any electrons' heat and a film's interfaces are left out.", "known_error": "It usually reads low, and it failed its check on films. For about 55 bulk oxide glasses at room temperature, it gave a median 0.8 of the measured value, and 0.65 to 1.1 for eight in ten. About a quarter of those were measured as diffusivities, which we multiplied by our own heat capacities. For 19 oxide and nitride films the median was 0.8 too, but that range was 0.5 to 1.6, and it predicted the changes between one laboratory's films no better than assuming none. In–Zn and In–Ga–Zn oxides read 0.45 to 0.75, and no oxide of Hf or Zr could be checked. Other temperatures are nearly unchecked, and the cold values can be much lower still, as Si₃N₄'s was at 100 K.", "at_300_k_w_per_m_k": 0.681, "along_x_y_and_z_at_300_k_w_per_m_k": [0.662, 0.657, 0.724], "by_temperature_w_per_m_k": {"100 K": 0.409, "150 K": 0.525, "200 K": 0.598, "250 K": 0.647, "300 K": 0.681, "400 K": 0.724, "500 K": 0.749, "600 K": 0.764}}, "dielectric_response": {"method": "Perturbation theory in r²SCAN+rVV10 by our DFT code, on a shifted 2×2×2 mesh, with the ions' part from the harmonic modes at Γ. One soft mode can dominate that part in a cell.", "known_error": "These weren't themselves checked against measurements. In 356 oxide cells both constants were a median 2% above those of a method in VASP, whose static constant erred by about 25% against measured oxides. That one was 1.6 to 1.8 times too high for five of nine films with much La or Zr, and only 0.4 to 0.6 of the four highest measured constants, those of Nb₂O₅, SrTa₂O₆, LaLuO₃ and a bismuth borate.", "electronic_dielectric_constant": 3.25, "static_dielectric_constant": 11.1, "mean_born_charges_e": {"Ge": 3.47, "In": 3.19, "O": -1.85, "Si": 3.25, "Zn": 2.14}}, "run_times": ["r²SCAN+rVV10 relaxation, perturbation theory with a field and Allen–Feldman sums in our DFT code (102 atoms): 546 s on 16 vCPUs (AMD EPYC)."]}